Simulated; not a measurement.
{"formula": "MnTe2", "space_group": "Pa-3", "property": "relaxed structure and ground state", "method": {"name": "r²SCAN", "program": "dft", "spin_orbit_shift_from": {"band gap": "r²SCAN+SOC", "formation energy": "r²SCAN+SOC"}, "in_general": "The crystal is relaxed with density functional theory in a plane-wave PAW code, using r²SCAN, a meta-GGA functional, with spin. DFT starts from a learned potential's guess (PET-MAD or PET-OMat) where that lies near the starting structure, and from the starting structure too where the guess goes far. A few collinear magnetic orders are tried wherever a moment survives, and the relaxation keeps the starting symmetry unless such an order lowers it. All this is at 0 K, for perfectly ordered crystals, without zero-point energy, spin–orbit coupling, a Hubbard U or long-range dispersion forces.", "caveats": ["In our tests r²SCAN made most magnetic metals' net moments too large, a few by over half. A weak moment can be several times too large, and even a large one may not be real.", "The ground state's runs didn't search the filling of the open d or f shell, so a state of lower energy, perhaps with a gap, may have been missed."]}, "notes": ["In our tests r²SCAN made most magnetic metals' net moments too large, a few by over half. A weak moment can be several times too large, and even a large one may not be real."], "values": {"volume_Å3_per_atom": 27.99, "density_g_per_cm3": 6.13, "formation_energy_eV_per_atom": -0.405, "cohesive_energy_eV_per_atom": 2.99, "band_gap_eV": 0.0, "formation_energy_with_spin_orbit_eV_per_atom": -0.398, "band_gap_with_spin_orbit_eV": 0.0, "magnetic_order": "antiferromagnetic", "net_spin_moment_μB_per_formula_unit": 0.0, "largest_atomic_spin_moment_μB": 4.4}, "structure": {"cell": {"a": 6.951}, "sites": [["Mn", "4a", 0, 0, 0], ["Te", "8c", 0.3847, 0.3847, 0.3847]], "relaxed_in": "r²SCAN", "starting_structure": "a measured one from the Crystallography Open Database", "before_relaxation": {"space_group": "Pa-3", "cell": {"a": 6.943}, "sites": [["Mn", "4a", 0, 0, 0], ["Te", "8c", 0.386, 0.386, 0.386]]}}, "measured": ["Measured at an unlisted temperature: a = 6.943 Å (Elliott, Journal of the American Chemical Society, 1937; COD 1011352). Cells that old were often given in kX units, and so may be 0.2% too short. The relaxed volume is 0.3% larger. In the measured cell, the relaxed fractional coordinates put every atom within 0.02 Å of its measured place."], "notes_on_the_results": {"notes": ["Relaxed MnTe₂: space group Pa-3, 12 atoms in the primitive cell, 27.99 Å³ per atom, 6.13 g/cm³", "Neighbours: Mn has 6 Te at 2.90 Å [MnTe₆ octahedron, angles 86 to 94°]. Te has 1 Te at 2.78 Å and 3 Mn at 2.90 Å.", "DFT ends in this structure both from the starting structure and from a learned potential's guess.", "Formation energy: −0.405 eV per atom, from antiferromagnetic δ-Mn (space group Im-3m, lower in r²SCAN than its usual form) and trigonal Te (space group P3_121).", "Magnetism: antiferromagnetic, with no net moment. Spins are opposed in 2/3 of the Mn–Mn pairs at 4.92 Å and in none at 6.95 Å. The spins form alternating (100) layers, 3.5 Å apart. The moments within atomic spheres, whose radii are about 0.4 of each atom's shortest bond and so grow with it, are Mn ±4.40 μB.", "This is the lowest state found from seven collinear starts. On the structure relaxed from parallel spins, rougher runs with fewer k-points give the states these energies in meV per Mn, by the share of Mn–Mn pairs that are opposed: 2/3 at 4.95 Å and 1/3 at 7.00 Å, −91; this order (2/3 at 4.95 Å and none at 7.00 Å), −90; half at 4.95 Å and 2/3 at 7.00 Å, −72; half at 4.95 Å and all at 7.00 Å, −71; parallel, 0. With each relaxed and with the full k-points, this state lies 97 meV per Mn below parallel spins. The list leaves out further states, from −68 up.", "This order strains the crystal by up to 0.3%, which is averaged out in the structure above. Before that averaging, Mn has 6 Te (2 at 2.89 and 4 at 2.91 Å).", "Band gap (r²SCAN): none, as the valence and conduction bands overlap, by at least 0.03 eV. The density of states at the Fermi level, averaged over about 0.1 eV, is 0.02 per eV per atom.", "Band gap in r²SCAN, with spin–orbit coupling: none, as the valence and conduction bands overlap by at least 0.02 eV. Without it there is none, as they overlap by at least 0.03 eV. The two overlaps come from different k-points, so a change in them needn't all be the coupling's. The coupling lowers the density of states at the Fermi level by 0.01 per eV per atom, to 0.01.", "Spin moments in μB with the coupling (and without it, on the same k-mesh), given without their signs, and started from the ground state's own along c: Mn 4.40 (4.40). Orbital moments aren't counted.", "In r²SCAN the coupling raises the formation energy by 0.007 eV per atom, to −0.398."]}, "run_times": {"this_calculation": ["r²SCAN single point, 5 runs (12 atoms, spin-polarised): from 14 s (5×5×5 k-mesh, light settings) to 22 s (108 k-points, light settings) on 4 vCPUs (Intel Xeon), summing to 92 s.", "r²SCAN single point, 10 runs (spin-polarised): from 9 s (12 atoms, 5×5×5 k-mesh, light settings) to 28 s (24 atoms, 64 k-points, light settings) on 16 vCPUs (Intel Xeon), summing to 2.8 min.", "r²SCAN relaxation, 5 runs (12 atoms, spin-polarised): from 7 s (108 k-points, 2 steps) to 32 s (108 k-points, 3 steps) on 16 vCPUs (Intel Xeon), summing to 91 s.", "r²SCAN single point with band energies, 2 runs (12 atoms, 108 k-points, spin-polarised): 15 s (bands at 21 k-points) and 27 s (bands at 130 k-points) on 16 vCPUs (Intel Xeon).", "r²SCAN single point with density of states (12 atoms, 54 k-points, 432-point k-mesh for the density of states, spin-polarised): 48 s on 16 vCPUs (Intel Xeon).", "r²SCAN+SOC single point with density of states (12 atoms, 54 k-points, 432-point k-mesh for the density of states): 5.4 min on 16 vCPUs (Intel Xeon).", "r²SCAN+SOC single point with band energies (12 atoms, 54 k-points, bands at 12 k-points): 2.8 min on 16 vCPUs (Intel Xeon).", "Together these used 3.8 vCPU-hours."]}}